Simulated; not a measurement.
{"material": "amorphous Y₀.₇P₀.₃O₁.₈ on SiGe", "family": "amorphous insulators on silicon, germanium and other cubic channels", "design": {"channel": "SiGe", "host": "Y", "guest": "P", "share": 0.3, "nitrogen": 0}, "what": "one cell of amorphous Y₀.₇P₀.₃O₁.₈", "formula": "Y25O65P11", "method": "Quenched from the melt with the learned potential PET-MAD, which also gave the vibrations, and relaxed with its cell in r²SCAN (our DFT code). The gap with vibrations is from one snapshot, so its difference from the gap at rest is noisy. A gap is at Γ. It passes over one filled level for every 20 anions, and up to as many empty ones that are spread over fewer than ten atoms. The optical permittivity is from r²SCAN in VASP.", "check_against_measurements": {"summary": "This method failed its check, against internal photoemission from one group on 12 channels and photoemission from seven groups on silicon. Between channels, a change in the insulator's conduction edge over the channel's valence edge was 0.68 eV off (root mean square), where 0.5 was allowed and predicting no change gives 0.70. A change of insulator was 0.69 eV off for electrons, against 0.64, and 0.87 for holes, against 0.92. Without silica, both were about twice as far off as predicting no change. Against internal photoemission, the conduction edges of insulators other than silica lay 0.5 eV too low on silicon, on average, and 0.5 eV too high on germanium. Barriers for holes were 0.7 eV too high on average, and Al₂O₃'s and HfO₂'s on silicon 0.9 to 2.3 eV too high. Nine of the alloy channels weren't compared, SiGe among them. The channel's gap, which the barrier for electrons subtracts, is unchecked, as are the density, the permittivity and the bonds.", "properties": {}}, "caveats": ["By our own rule, a cell is partly crystallised if its cations' strongest Bragg peak is over half a perfect crystal's. Glassy ones have 0.15 to 0.4 of it, and some lie between.", "The hybrid's gaps of these glasses can miss those of real films by about 2 eV either way. Silica's is 9.9 eV against a measured 8.9 (Afanas'ev and Stesmans, 2000)."], "quench_ps": 14.1, "partly_crystallised": false, "density_g_cm3": 4.225, "optical_permittivity_zz": 3.187, "gap_ev": {"r2scan": 4.812, "hse06": 5.85, "dielectric_dependent_pbe0": 7.185, "dielectric_dependent_pbe0_with_vibrations": 6.953}, "cations": {"P": {"anions_around": 4.0, "median_bond_angstrom": 1.539}, "Y": {"anions_around": 6.88, "median_bond_angstrom": 2.331}}, "largest_force_left_ev_angstrom": 0.056, "structure_from_learned_potential": {"lattice_angstrom": [[11.252, 0.0, 0.0], [0.0, 11.252, 0.0], [0.0, 0.0, 11.252]], "sites_fractional": [["O", 0.9607, 0.1441, 0.7781], ["P", 0.4774, 0.3034, 0.3413], ["Y", 0.7475, 0.8061, 0.7023], ["O", 0.1627, 0.0153, 0.329], ["P", 0.3719, 0.9937, 0.7993], ["O", 0.305, 0.5509, 0.7893], ["O", 0.6121, 0.4754, 0.5816], ["P", 0.6624, 0.5943, 0.8534], ["O", 0.9966, 0.9858, 0.5099], ["O", 0.4299, 0.1985, 0.4156], ["Y", 0.2813, 0.643, 0.9759], ["O", 0.176, 0.3296, 0.7317], ["O", 0.6402, 0.2395, 0.0753], ["O", 0.5055, 0.2947, 0.8841], ["Y", 0.2637, 0.3234, 0.5249], ["Y", 0.1927, 0.4232, 0.1724], ["O", 0.5637, 0.8261, 0.325], ["O", 0.444, 0.4191, 0.4019], ["Y", 0.5791, 0.0307, 0.4459], ["O", 0.4094, 0.3691, 0.6594], ["O", 0.7664, 0.6784, 0.8696], ["Y", 0.0545, 0.1602, 0.3893], ["O", 0.1628, 0.2248, 0.113], ["O", 0.1771, 0.1462, 0.5483], ["O", 0.6321, 0.164, 0.581], ["O", 0.2989, 0.0971, 0.8653], ["O", 0.6715, 0.7429, 0.1099], ["O", 0.502, 0.6491, 0.45], ["O", 0.3625, 0.9937, 0.138], ["O", 0.892, 0.6072, 0.2066], ["Y", 0.8094, 0.1277, 0.6529], ["Y", 0.9079, 0.6571, 0.394], ["Y", 0.1424, 0.1342, 0.7362], ["O", 0.0003, 0.4128, 0.2105], ["O", 0.8483, 0.4782, 0.4676], ["O", 0.9426, 0.8077, 0.7772], ["O", 0.7111, 0.68, 0.4038], ["Y", 0.2252, 0.9396, 0.5014], ["O", 0.6921, 0.0426, 0.289], ["Y", 0.8796, 0.3521, 0.8589], ["O", 0.3873, 0.9722, 0.3947], ["O", 0.7575, 0.9734, 0.779], ["O", 0.8923, 0.8649, 0.3461], ["O", 0.5818, 0.5471, 0.1897], ["Y", 0.759, 0.2002, 0.2101], ["P", 0.5934, 0.7482, 0.4316], ["O", 0.9761, 0.5146, 0.8153], ["Y", 0.6464, 0.4875, 0.3972], ["Y", 0.3303, 0.3606, 0.8438], ["P", 0.0365, 0.1761, 0.0908], ["O", 0.695, 0.4663, 0.8299], ["Y", 0.6273, 0.1184, 0.9255], ["Y", 0.3647, 0.8293, 0.244], ["O", 0.3421, 0.4477, 0.0265], ["Y", 0.9639, 0.6481, 0.974], ["O", 0.3199, 0.9928, 0.6728], ["O", 0.9637, 0.1582, 0.2074], ["Y", 0.7811, 0.8934, 0.1711], ["Y", 0.528, 0.3852, 0.0586], ["O", 0.0411, 0.4015, 0.5494], ["O", 0.9623, 0.2529, 0.0088], ["O", 0.1053, 0.9406, 0.8255], ["O", 0.7817, 0.4104, 0.2345], ["Y", 0.2259, 0.95, 0.0115], ["P", 0.9087, 0.3725, 0.5329], ["O", 0.581, 0.654, 0.7618], ["O", 0.8916, 0.2543, 0.4626], ["P", 0.5752, 0.6524, 0.1051], ["O", 0.2345, 0.7883, 0.1017], ["Y", 0.6, 0.319, 0.6945], ["P", 0.215, 0.6246, 0.424], ["O", 0.5862, 0.5822, 0.9764], ["P", 0.8854, 0.4728, 0.1715], ["Y", 0.4458, 0.5616, 0.6279], ["Y", 0.3095, 0.1195, 0.2683], ["O", 0.7791, 0.9803, 0.5127], ["O", 0.3447, 0.8777, 0.8671], ["O", 0.6133, 0.2951, 0.3333], ["O", 0.134, 0.8026, 0.6461], ["P", 0.08, 0.8176, 0.768], ["O", 0.1982, 0.2848, 0.3449], ["O", 0.9124, 0.8303, 0.0385], ["Y", 0.9077, 0.9793, 0.9113], ["O", 0.268, 0.7514, 0.4188], ["O", 0.0543, 0.0527, 0.0342], ["O", 0.4225, 0.295, 0.215], ["O", 0.7701, 0.0371, 0.0432], ["P", 0.8893, 0.9085, 0.477], ["O", 0.8823, 0.7905, 0.5486], ["O", 0.2376, 0.5624, 0.307], ["O", 0.4505, 0.7034, 0.1012], ["O", 0.2656, 0.5488, 0.531], ["O", 0.8445, 0.3464, 0.6511], ["O", 0.5031, 0.0223, 0.803], ["O", 0.7329, 0.223, 0.812], ["Y", 0.1222, 0.5303, 0.7033], ["O", 0.1255, 0.5594, 0.0439], ["O", 0.0835, 0.6355, 0.4568], ["O", 0.1258, 0.717, 0.8511], ["O", 0.6062, 0.825, 0.5445], ["O", 0.8631, 0.4755, 0.0353]]}, "structure_after_r2scan": {"lattice_angstrom": [[11.618, 0.056, 0.218], [0.056, 11.115, 0.142], [0.218, 0.142, 10.974]], "sites_fractional": [["O", 0.9545, 0.152, 0.782], ["P", 0.4841, 0.3039, 0.3449], ["Y", 0.7422, 0.8147, 0.6978], ["O", 0.1739, 0.0184, 0.3325], ["P", 0.3743, 0.9874, 0.8005], ["O", 0.3069, 0.5509, 0.7857], ["O", 0.61, 0.4704, 0.5764], ["P", 0.66, 0.5938, 0.8433], ["O", 0.9843, 0.9964, 0.5102], ["O", 0.4306, 0.2017, 0.4269], ["Y", 0.2793, 0.6477, 0.9725], ["O", 0.1807, 0.3315, 0.7316], ["O", 0.6463, 0.2459, 0.0692], ["O", 0.4985, 0.2886, 0.886], ["Y", 0.2735, 0.3192, 0.5263], ["Y", 0.1861, 0.4255, 0.1701], ["O", 0.5767, 0.8307, 0.3126], ["O", 0.4492, 0.4237, 0.3984], ["Y", 0.5805, 0.0321, 0.4531], ["O", 0.4102, 0.3645, 0.6585], ["O", 0.7621, 0.6749, 0.8589], ["Y", 0.0624, 0.1638, 0.3935], ["O", 0.1415, 0.2394, 0.0942], ["O", 0.1813, 0.1408, 0.5558], ["O", 0.6363, 0.1611, 0.5846], ["O", 0.2957, 0.0937, 0.8566], ["O", 0.6631, 0.7488, 0.0913], ["O", 0.5101, 0.652, 0.4401], ["O", 0.3624, 0.999, 0.1303], ["O", 0.8837, 0.6073, 0.2106], ["Y", 0.8111, 0.1314, 0.6517], ["Y", 0.9163, 0.6592, 0.3966], ["Y", 0.1328, 0.1393, 0.746], ["O", 0.9976, 0.4156, 0.2172], ["O", 0.8518, 0.4812, 0.4651], ["O", 0.9449, 0.8113, 0.7826], ["O", 0.7176, 0.6858, 0.4029], ["Y", 0.2373, 0.9404, 0.5057], ["O", 0.6967, 0.0426, 0.2974], ["Y", 0.8679, 0.3512, 0.8611], ["O", 0.3954, 0.9717, 0.3898], ["O", 0.7563, 0.9749, 0.7889], ["O", 0.8935, 0.8703, 0.3461], ["O", 0.5896, 0.5466, 0.1842], ["Y", 0.7645, 0.1958, 0.2005], ["P", 0.5997, 0.7516, 0.425], ["O", 0.9738, 0.5104, 0.8121], ["Y", 0.6542, 0.4878, 0.3892], ["Y", 0.3285, 0.3575, 0.8472], ["P", 0.024, 0.177, 0.0921], ["O", 0.689, 0.4619, 0.8302], ["Y", 0.6274, 0.1099, 0.93], ["Y", 0.3705, 0.8295, 0.2403], ["O", 0.3394, 0.4489, 0.0291], ["Y", 0.9616, 0.6481, 0.9687], ["O", 0.3451, 0.9802, 0.6664], ["O", 0.9674, 0.1491, 0.2196], ["Y", 0.7689, 0.8839, 0.1823], ["Y", 0.5262, 0.3854, 0.0533], ["O", 0.0368, 0.4004, 0.5514], ["O", 0.9297, 0.2446, 0.0248], ["O", 0.104, 0.9412, 0.8297], ["O", 0.7852, 0.403, 0.2392], ["Y", 0.2208, 0.9558, 0.019], ["P", 0.9096, 0.3741, 0.534], ["O", 0.5859, 0.6533, 0.7463], ["O", 0.8968, 0.2536, 0.4669], ["P", 0.5733, 0.6544, 0.0977], ["O", 0.2376, 0.7902, 0.1089], ["Y", 0.596, 0.3142, 0.6965], ["P", 0.2158, 0.6242, 0.422], ["O", 0.5774, 0.5871, 0.9663], ["P", 0.8851, 0.4721, 0.1761], ["Y", 0.4459, 0.5576, 0.6193], ["Y", 0.3223, 0.1202, 0.2725], ["O", 0.7757, 0.9702, 0.5261], ["O", 0.3375, 0.8724, 0.8738], ["O", 0.6151, 0.2912, 0.3373], ["O", 0.1296, 0.8173, 0.639], ["P", 0.0776, 0.8217, 0.7667], ["O", 0.2067, 0.2849, 0.3414], ["O", 0.906, 0.8256, 0.0459], ["Y", 0.9036, 0.9773, 0.9175], ["O", 0.2727, 0.7495, 0.4184], ["O", 0.0496, 0.0574, 0.0281], ["O", 0.4358, 0.289, 0.2166], ["O", 0.766, 0.0339, 0.052], ["P", 0.8888, 0.9106, 0.4797], ["O", 0.8889, 0.7881, 0.5528], ["O", 0.236, 0.5648, 0.3011], ["O", 0.4499, 0.7005, 0.1031], ["O", 0.2651, 0.5426, 0.5283], ["O", 0.8401, 0.3502, 0.6537], ["O", 0.5001, 0.0142, 0.8181], ["O", 0.728, 0.221, 0.8123], ["Y", 0.1237, 0.5273, 0.7041], ["O", 0.1231, 0.5641, 0.0395], ["O", 0.0881, 0.6381, 0.46], ["O", 0.1244, 0.7131, 0.8425], ["O", 0.6011, 0.8281, 0.5403], ["O", 0.8673, 0.4769, 0.0371]]}, "run_times": ["r²SCAN and HSE06 on the channel's crystal in our DFT code (8 atoms): 40 s on 16 vCPUs (AMD EPYC).", "melt, quench and vibrations of the glass with PET-MAD, 6 runs (101 atoms): 1,452 to 2,289 s each on 4 vCPUs (AMD EPYC).", "r²SCAN relaxation of the glass in our DFT code, 6 runs (101 atoms): 129 to 437 s each on 16 vCPUs (AMD EPYC).", "levels of the glass in our DFT code, once with HSE06 and twice with dielectric-dependent PBE0, 6 runs (101 atoms): 184 to 382 s each on 16 vCPUs (AMD EPYC).", "melt and quench of the insulator on the channel with PET-MAD, 10 runs (216 atoms): 576 to 1,354 s each on 16 vCPUs (AMD EPYC, Intel Xeon).", "r²SCAN relaxation of the stack in our DFT code, 10 runs (216 atoms): 161 to 466 s each on 16 vCPUs (AMD EPYC, Intel Xeon)."]}